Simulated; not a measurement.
{"formula": "LaPt2SnSb", "space_group": "P4/nmm", "property": "electric field gradients and quadrupole couplings", "method": {"name": "r²SCAN", "program": "dft", "known_error": "These runs use's own PAW data, which differ from the ground state's."}, "notes": ["The gradients are for atoms at rest. Vzz is the tensor's principal value of largest size. A coupling is the size of eQVzz/h, for the isotope's tabulated quadrupole moment Q (Stone, IAEA, INDC(NDS)-0833, 2021). A site's number counts its element's sites in the structure's order.", "Spin–orbit coupling is left out, which can move the gradients at and beside Pt, Sn and Sb. In our tests it moved some heavy elements' by next to nothing, and Bi's in Bi₂Se₃ by over half."], "caution": "Some of these results are doubtful; see the notes after them.", "values": {"sites": {"La": {"Vzz_1e21_V_per_m2": 2.66, "asymmetry": 0.0, "isotope": "139La", "quadrupole_coupling_size_MHz": 13.2, "highest_NQR_line_MHz": 2.84}, "Pt1": {"Vzz_1e21_V_per_m2": -9.11, "asymmetry": 0.0, "Vzz_axis": "along c"}, "Pt2": {"Vzz_1e21_V_per_m2": -3.02, "asymmetry": 0.0, "Vzz_axis": "along c (towards a neighbouring Sb)"}, "Sn": {"Vzz_1e21_V_per_m2": -10.1, "asymmetry": 0.0}, "Sb": {"Vzz_1e21_V_per_m2": 2.3, "asymmetry": 0.0, "isotope": "121Sb", "quadrupole_coupling_size_MHz": 30.2, "highest_NQR_line_MHz": 9.07}}}, "structure": {"origin_choice": 2, "cell": {"a": 4.599, "c": 10.734}, "sites": [["La", "2c", 0.25, 0.25, 0.2373], ["Pt", "2a", 0.75, 0.25, 0], ["Pt", "2c", 0.25, 0.25, 0.6286], ["Sn", "2b", 0.75, 0.25, 0.5], ["Sb", "2c", 0.25, 0.25, 0.8709]], "relaxed_in": "r²SCAN", "starting_structure": "a calculated one from the Open Quantum Materials Database"}, "ground_state": {"method": "r²SCAN", "program": "dft", "energy_above_hull_meV_per_atom": 33, "magnetic_order": "none"}, "notes_on_the_results": {"notes": ["At Pt2, a coarser mesh of k-points changes the gradient by 11%.", "By Löwdin's projections in the DFT code, Pt1's d orbitals hold 9.13 electrons, and dxy + dx²−y² − (dxz + dyz)/2 − dz² is +0.05, with z along the axis of Vzz; Pt2's d orbitals hold 9.07 electrons, and dxy + dx²−y² − (dxz + dyz)/2 − dz² is −0.03, with z along the axis of Vzz. These counts move charge from anions to cations, so they compare only between sites with like neighbours, and to about 0.03 electron. A positive imbalance makes Vzz more positive, but uneven p orbitals, which aren't counted, often outweigh it.", "The gradient at Pt1 and Pt2 is what is left of large parts that cancel.", "At La, Sn and Sb, a coarser mesh of k-points may change the gradient by up to a quarter, or by 0.04 × 10²¹ V/m² where it is small.", "We haven't compared a gradient at Pt1 and Pt2 with measurement, so the known error doesn't cover it."]}, "run_times": {"this_property": ["r²SCAN single point with electric field gradients (10 atoms, 1,690 k-points): 88 s on 4 vCPUs (Intel Xeon).", "r²SCAN single point with electric field gradients on a coarser k-mesh as a check (10 atoms, 784 k-points): 51 s on 4 vCPUs (Intel Xeon).", "r²SCAN single point (10 atoms, 384 k-points): 28 s on 4 vCPUs (AMD EPYC).", "Together these used 11 vCPU-minutes."]}}